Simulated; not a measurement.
{"formula": "Mg2Co3Sb", "space_group": "R-3m", "property": "altermagnetism and spin splitting", "method": {"name": "r²SCAN", "program": "dft", "known_error": "Its classing of a given order agreed with a second analysis for all 137 antiferromagnets in our tests, so it is as sure as the calculated order and structure."}, "notes": ["The values leave out spin–orbit coupling.", "The remaining notes are on the crystal's structure and ground state.", "r²SCAN puts the magnetic metals Cr, Fe and Co too low in energy beside many of their compounds, so one that has been made can seem unstable, most of all where that element is among its competing phases.", "r²SCAN can give a metal moments that are too large, or that the real one lacks, and can choose the wrong order."], "values": {"is_altermagnet": false, "largest_spin_moment_within_a_sphere_μB": 1.63}, "structure": {"cell": {"a": 5.032, "c": 12.588}, "sites": [["Mg", "6c", 0, 0, 0.3846], ["Co", "9d", 0.5, 0, 0.5], ["Sb", "3a", 0, 0, 0]], "relaxed_in": "r²SCAN", "starting_structure": "a guess, made by putting other elements into a structure that a learned potential had relaxed, and scaling its cell"}, "ground_state": {"method": "r²SCAN", "program": "dft", "energy_above_hull_meV_per_atom": 223, "magnetic_order": "antiferromagnetic"}, "notes_on_the_results": {"notes": ["In the calculated order, spins are parallel out to 4.36 Å, and opposed in all of the Co–Co pairs at 4.44 Å and in none at 5.03 Å. The real crystal's pattern can be another.", "It isn't an altermagnet, since a translation takes one spin's atoms to the other's, which makes the two spins' bands the same at every k-point. None of the orders that were searched is one."]}}